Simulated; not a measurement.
{"formula": "SrWO4", "space_group": "I4_1/a", "property": "the band gap as a Kohn–Sham gap plus an explicit derivative discontinuity", "method": {"name": "the GLLB-SC potential, starting from the crystal as relaxed in r²SCAN", "program": "GPAW 26.7.0", "run_in": "GLLB-SC", "in_general": "Kuisma and colleagues' potential (2010) models exact exchange, and jumps when an electron is added. It runs self-consistently on the ground state's structure, in any antiferromagnetic order, without spin–orbit coupling. Against measured gaps (Tran and Blaha's list, 2017), at measured cells, ours err by 0.35 eV without bias for 29 common s–p semiconductors. They average 0.8 eV too high for 19 wide-gap insulators, and 0.9 too low for four copper(I) compounds. GPAW gives the levels and the discontinuity, and our own scripts find the band edges. Any check in JDFTx uses pseudopotentials from an atomic solver of our own, since it can't read GPAW's files."}, "values": {"band_gap_in_GLLB-SC_in_eV": 7.01, "excess_of_the_least_direct_gap_over_the_band_gap_in_GLLB-SC_in_eV": 0}, "structure": {"origin_choice": 2, "cell": {"a": 5.431, "c": 11.93}, "sites": [["Sr", "4a", 0, 0.25, 0.125], ["W", "4b", 0, 0.25, 0.625], ["O", "16f", 0.1411, 0.015, 0.7076]], "relaxed_in": "r²SCAN", "starting_structure": "a calculated one from the Materials Project"}, "notes_on_the_results": {"notes": ["Band gap in GLLB-SC, by GPAW, on the structure that r²SCAN gave: 7.01 eV, direct, at Γ.", "The Kohn–Sham levels lie 5.43 eV apart, and the derivative discontinuity raises the empty ones by 1.58 eV.", "Band gap in r²SCAN itself, by our DFT code in the ground state: 4.97 eV, direct, at Γ."]}, "run_times": {"this_calculation": ["GPAW, GLLB-SC ground state and band-edge search (12 atoms, 75 k-points): 1.9 min on 16 vCPUs (AMD EPYC)."]}}